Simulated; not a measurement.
{"formula": "EuMnOS", "space_group": "P6_3mc", "property": "band gap", "method": {"name": "HSE06, without phonons or spin–orbit coupling", "program": "our DFT code", "known_error": "In our tests on three rock-salt chalcogenides of divalent europium, HSE06's gap was 1 to 1.5 eV narrower than the measured one, and we have no test on its other compounds."}, "notes": ["Whether the gap is direct is judged in the zone of the magnetic cell, which is twice as large as the crystal's primitive cell and folds its bands.", "With divalent europium this gap depends on the code: VASP's is usually about 0.3 eV narrower than our DFT code's.", "HSE06 can hold up moments and open a false gap in a compound that is really a metal, as many with one d electron or a mixed valence are.", "HSE06 with spin–orbit coupling isn't set up here for magnets.", "The remaining notes are on the crystal's structure and ground state.", "r²SCAN can make the volume of a compound of divalent Eu 5% too small.", "r²SCAN puts europium's filled 4f states too high, so the real gap may be much wider than r²SCAN's.", "r²SCAN can choose the wrong magnetic order, or give one to a crystal that really has none."], "caution": "The crystal's structure or ground state is in some doubt; see the notes after the results.", "values": {"band_gap_eV": 1.68, "gap_type": "indirect", "least_direct_gap_eV": 1.73, "band_gap_with_spin_orbit_eV": null}, "structure": {"cell": {"a": 3.913, "c": 11.362}, "sites": [["Eu", "2b", "1/3", "2/3", 0], ["Mn", "2a", 0, 0, 0.2365], ["O", "2a", 0, 0, 0.0662], ["S", "2b", "1/3", "2/3", 0.3135]], "relaxed_in": "r²SCAN", "starting_structure": "a calculated one from the Alexandria database"}, "ground_state": {"method": "r²SCAN", "program": "our DFT code", "energy_above_hull_meV_per_atom": 0, "band_gap_eV": 0.34, "magnetic_order": "antiferromagnetic", "kind_of_order_is_decided_in_this_method": false}, "notes_on_the_results": {"notes": ["The remaining notes are on the crystal's structure and ground state.", "The magnetic order is undecided, since the states that were compared may fill their orbitals differently.", "In its magnetic order, a distortion shifts atoms by up to 0.03 Å, which is averaged out in the structure that is given."]}, "run_times": {"this_property": ["Our DFT code, HSE06 single point with band energies (16 atoms, 30 k-points, bands at 7 k-points, spin-polarised): 51 s on 16 vCPUs (AMD EPYC)."]}}